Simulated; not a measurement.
{"reaction": "GaMe2(Me-amd) → GaMe2 + Me-amd", "what": "Loss of Me-amd from (N,N'-dimethylacetamidinato)dimethylgallium as a radical, in the gas", "ligands": {"Me": "methyl", "Me-amd": "N,N'-dimethylacetamidinato"}, "about": "Each species is calculated as one uncharged molecule in vacuum, in its lowest form found, whatever its form in a real solid, liquid or vapour. Molecules are chosen to fill series, and some have never been made.", "series": ["Loss of Me-amd from MMe2(Me-amd) as a radical, in the gas", "Loss of X from GaMe2X as a radical, in the gas", "Loss of Me-amd from Ga(Me-amd)Z2 as a radical, in the gas"], "method": {"program": "The DFT code, in Gaussian basis sets, with all electrons and scalar relativity (X2C).", "structures": "Shapes, conformers and spins were searched with the learned potential OrbMol-v2. The lowest few of each spin were then relaxed in PBE0-D3(BJ), which also gave the harmonic vibrations. That used x2c-TZVPPall on C and H, and the energies' basis on other atoms.", "energies": "Single points on those structures, each with a search for lower electronic states, in x2c-TZVPPall (quadruple zeta from K on) with added diffuse functions, and with no counterpoise correction. Open shells are unrestricted, and so is a singlet where that lowers it. Each species has the spin that is lowest in ωB97M-V, which is the main method. ωB97M(2) is a double hybrid.", "CCSD(T)": "On restricted Hartree–Fock orbitals, in x2c-TZVPPall, plus MP2's change on going to x2c-QZVPPall with added diffuse functions. Hf to Hg instead have cc-pwCVTZ-PP and cc-pwCVQZ-PP, with core potentials. The valence is correlated, with any shells just under it, and the rest is frozen. It isn't extrapolated to a complete basis. Where CCSD(T)'s reference wasn't Hartree–Fock's lowest determinant, both runs of MP2 kept that reference, by maximum overlap. ", "thermal_terms": "An ideal gas at 1 bar, of rigid rotors with PBE0-D3(BJ)'s unscaled harmonic vibrations. The entropy of modes under about 100 cm⁻¹ is damped by Grimme's formula. Only one conformer counts, so entropies and free energies of floppy molecules are rough. All the methods share these terms, and the spin–orbit shift.", "charges_and_bond_orders": "Intrinsic charges and spin populations come from the DFT code's own form of intrinsic atomic orbitals, and bond orders are Wiberg–Mayer indices in similar orbitals.", "spin_orbit_coupling": "Only degenerate radicals' first-order lowering is counted, from their PBE0 orbitals, or for a free atom from the DFT code's built-in PBE atom."}, "check_against_measurements": "This reaction counts as unchecked, as the check had too few cases like it. On 36 measured main-group bond enthalpies (nearly all to H, halogens or alkyls, and none of them to Ga or In), ωB97M-V is off by a mean of 10 kJ/mol (3.1%), and passes the marks that were set beforehand.", "check_of_the_search": "Of 139 random reactions that were searched again, with 2.5 times the effort and other random starts, 0 of 263 species and 2 of 32 saddles came out over 4 kJ/mol lower. The largest fall in a barrier was 41 kJ/mol (13%). The reaction enthalpies moved by a mean of 0.1 kJ/mol (0.04%). That leaves out 1 whose repeat hadn't ended.", "doubts": ["Some of these results are doubtful; see the notes after them."], "products_less_reactants": {"enthalpy_at_298_K_kJ_per_mol": {"ωB97M-V": 401.8, "PBE0-D3(BJ)": 391.0, "r²SCAN-D4": 382.9, "ωB97M(2)": 414.8, "CCSD(T)": 414.5}, "agreement": "The 5 values agree on its sign. They span 32 kJ/mol, or 8% of ωB97M-V's.", "its_parts_kJ_per_mol": {"ωB97M-V electronic energy": 416.4, "spin–orbit shift": 0.0, "PBE0-D3(BJ) zero-point energy": -14.8, "heating to 298 K": 0.2}, "PBE0-D3(BJ)_entropy_at_298_K_J_per_mol_K": 191, "ωB97M-V_Gibbs_energy_at_1_bar_kJ_per_mol": {"298 K": 345, "500 K": 304, "700 K": 263}, "D3(BJ)_dispersion's_part_of_PBE0's_value_kJ_per_mol": 12.9}, "the_broken_bond_in_PBE0-D3(BJ)": {"ligand": "Me-amd", "binds": "by 2 of its 2 possible donor atoms", "distances_Å": {"Ga–N": [2.019, 2.024]}, "sum_of_those_bonds'_orders": 1.05, "ligand's_intrinsic_charge_e": -0.26, "ligand's_Bader_charge_e": -0.59, "electronic_energy_to_part_the_unrelaxed_fragments_kJ_per_mol": 436, "their_relaxation_afterwards_kJ_per_mol": {"the rest": -2, "the ligand": -30}}, "ceilings_on_the_rate": {"method": "A rough ceiling, as no path was searched: the equilibrium constant, times the rate at which the two products would rejoin if every collision of hard spheres 5 Å across did so, and at most kT/h. A barrier to rejoining, a change of spin or the need to line up makes the real rate lower, perhaps by powers of ten. It's the forward rate alone, in the high-pressure limit, so a small molecule at a reactor's pressure can be far slower, and a surface far faster. The rates aren't checked against measurements, and an error of 10 kJ/mol changes one 8-fold at 300 °C. The methods share their entropies, whose error can be tenfold too, and isn't in the spread.", "200 °C": {"log10_of_the_rate_per_s": {"ωB97M-V": -24.4, "PBE0-D3(BJ)": -23.2, "r²SCAN-D4": -22.3, "ωB97M(2)": -25.9, "CCSD(T)": -25.8}, "spread_across_methods_in_powers_of_ten": 3.5, "in_ωB97M-V": {"set_by": "the products' parting", "ΔH_kJ_per_mol": 400, "log10_of_the_prefactor_of_exp(−ΔH/RT)_per_s": 19.8}}, "300 °C": {"log10_of_the_rate_per_s": {"ωB97M-V": -16.6, "PBE0-D3(BJ)": -15.7, "r²SCAN-D4": -14.9, "ωB97M(2)": -17.8, "CCSD(T)": -17.8}, "spread_across_methods_in_powers_of_ten": 2.9, "in_ωB97M-V": {"set_by": "the products' parting", "ΔH_kJ_per_mol": 400, "log10_of_the_prefactor_of_exp(−ΔH/RT)_per_s": 19.8}}, "400 °C": {"log10_of_the_rate_per_s": {"ωB97M-V": -11.2, "PBE0-D3(BJ)": -10.4, "r²SCAN-D4": -9.7, "ωB97M(2)": -12.2, "CCSD(T)": -12.2}, "spread_across_methods_in_powers_of_ten": 2.5, "in_ωB97M-V": {"set_by": "the products' parting", "ΔH_kJ_per_mol": 399, "log10_of_the_prefactor_of_exp(−ΔH/RT)_per_s": 19.7}}}, "species": [{"species": "GaMe2(Me-amd)", "name": "(N,N'-dimethylacetamidinato)dimethylgallium", "formula": "C6H15GaN2", "spin": "singlet", "starts_relaxed": {"by the learned potential": 24, "by DFT, until clearly higher": 1}, "in_PBE0-D3(BJ)": {"bonds_to_the_centre": [{"ligand": "Me", "count": 2, "distances_Å": {"Ga–C": 1.962}, "bond_order": 0.86, "relaxed_force_constant_N_per_m": 230, "ligand's_intrinsic_charge_e": -0.33}, {"ligand": "Me-amd", "count": 1, "binds": "by 2 of its 2 possible donor atoms", "distances_Å": {"Ga–N": [2.019, 2.024]}, "sum_of_those_bonds'_orders": 1.05, "ligand's_intrinsic_charge_e": -0.26}], "angles_degrees": {"C–Ga–C": [125], "C–Ga–N": [113], "N–Ga–N": [65]}, "centre's_charge_e": {"intrinsic": 0.92, "Bader": 1.48}, "dipole_moment_D": 2.84, "highest_filled_level_eV": -5.93, "orbital_gap_eV": 5.58, "zero_point_energy_kJ_per_mol": 532.0, "entropy_at_298_K_J_per_mol_K": 493, "strongest_harmonic_infrared_bands_[cm⁻¹,km/mol]": [[766, 76], [1291, 79], [1438, 127], [1614, 454], [2995, 208]], "atoms_Å": "Ga 0.000 0.000 0.000; C 0.865 -1.549 0.838; H 1.605 -1.233 1.577; H 0.132 -2.170 1.357; H 1.368 -2.165 0.091; C -0.996 1.396 0.954; H -0.367 1.884 1.701; H -1.357 2.156 0.260; H -1.857 0.973 1.477; C 2.202 1.490 -1.944; N 1.048 0.726 -1.572; C 0.182 0.214 -2.427; C 0.268 0.331 -3.912; N -0.793 -0.428 -1.807; C -1.859 -1.094 -2.494; H 2.743 1.775 -1.042; H 2.901 0.925 -2.573; H 1.947 2.417 -2.473; H -0.623 0.830 -4.300; H 0.301 -0.663 -4.365; H 1.147 0.889 -4.226; H -2.438 -0.417 -3.135; H -1.508 -1.924 -3.120; H -2.550 -1.513 -1.762"}}, {"species": "GaMe2", "name": "dimethylgallium", "formula": "C2H6Ga", "spin": "doublet", "⟨S²⟩_in_ωB97M-V": 0.752, "starts_relaxed": {"by the learned potential": 16, "by DFT, until clearly higher": 1}, "in_PBE0-D3(BJ)": {"bonds_to_the_centre": [{"ligand": "Me", "count": 2, "distances_Å": {"Ga–C": 1.987}, "bond_order": 0.91, "relaxed_force_constant_N_per_m": 194, "ligand's_intrinsic_charge_e": -0.29}], "angles_degrees": {"C–Ga–C": [119]}, "centre's_charge_e": {"intrinsic": 0.59, "Bader": 0.81}, "centre's_intrinsic_spin_population": 0.76, "dipole_moment_D": 0.6, "highest_filled_level_eV": -4.92, "orbital_gap_eV": 3.0, "zero_point_energy_kJ_per_mol": 183.1, "entropy_at_298_K_J_per_mol_K": 323, "strongest_harmonic_infrared_bands_[cm⁻¹,km/mol]": [[501, 15], [542, 47], [774, 46], [3034, 21], [3117, 23]], "atoms_Å": "Ga 0.000 0.000 0.000; C -1.288 1.513 0.033; H -2.284 1.221 0.361; H -0.901 2.288 0.702; H -1.352 1.936 -0.973; C 1.880 0.365 -0.533; H 2.501 -0.528 -0.547; H 2.306 1.087 0.170; H 1.880 0.819 -1.527"}}, {"species": "Me-amd", "name": "the neutral radical of the N,N'-dimethylacetamidinato ligand", "formula": "C4H9N2", "smiles": "C[N]C(C)=NC", "spin": "doublet", "⟨S²⟩_in_ωB97M-V": 0.786}], "notes_on_the_results": {"doubts": ["The DFT code warned of Me-amd in CCSD(T) (reference not lowest), so that method's value is less sure."]}, "run_times": ["search over shapes, conformers and spins, with the learned potential OrbMol-v2, 3 runs (9 to 24 atoms): 27 to 133 s each on 4 vCPUs (AMD EPYC).", "PBE0-D3(BJ) relaxations and vibrations, in the DFT code (24 atoms): 267 s on 8 vCPUs (AMD EPYC).", "single points in four functionals, with PBE0's charges and bond orders, in the DFT code (24 atoms): 268 s on 8 vCPUs (AMD EPYC).", "PBE0-D3(BJ) relaxations and vibrations, in the DFT code, 2 runs (9 to 15 atoms): 69 to 87 s each on 4 vCPUs (AMD EPYC).", "single points in four functionals, with PBE0's charges and bond orders, in the DFT code, 2 runs (9 to 15 atoms): 61 to 68 s each on 4 vCPUs (AMD EPYC).", "CCSD(T) in a triple-zeta basis, and MP2 in a quadruple-zeta one, in the DFT code (24 atoms): 21 s on one H200.", "CCSD(T) in a triple-zeta basis, and MP2 in a quadruple-zeta one, in the DFT code (9 atoms): 42 s on 8 vCPUs (AMD EPYC).", "CCSD(T) in a triple-zeta basis, and MP2 in a quadruple-zeta one, in the DFT code, 2 runs (15 atoms): 464 to 522 s each on 16 vCPUs (AMD EPYC).", "PBE0-D3(BJ) single points of the two unrelaxed fragments, in the DFT code (9 atoms): 19 s on 8 vCPUs (AMD EPYC)."]}